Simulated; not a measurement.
{"formula": "Sr2Ir3AuSn4", "space_group": "P-4m2", "property": "Mössbauer parameters", "of": {"nucleus": "119Sn"}, "method": {"name": "r²SCAN", "program": "dft", "known_error": "In our tests its isomer shifts missed 27 measured ones by 0.12 mm/s on average, and its splittings were typically a quarter off, and too large for tin(II)."}, "notes": ["The parameters are for atoms at rest. The splitting has the sign of eQVzz, for the excited nucleus's tabulated quadrupole moment Q of −132 mb (Stone, IAEA, INDC(NDS)-0833, 2021). A site's number counts its element's sites in the structure's order.", "The isomer shift is against CaSnO₃ or SnO₂, from the density at the nucleus by a straight line that is fitted to measured shifts. How well it ranks similar crystals hasn't been tested.", "Spin–orbit coupling is left out, which can move the gradients at and beside Ir, Au and Sn. In our tests it moved some heavy elements' by next to nothing, and Bi's in Bi₂Se₃ by over half."], "structure": {"cell": {"a": 4.625, "c": 10.736}, "sites": [["Sr", "2g", 0, 0.5, 0.2482], ["Ir", "1a", 0, 0, 0], ["Ir", "2g", 0, 0.5, 0.6257], ["Au", "1b", 0.5, 0.5, 0], ["Sn", "1c", 0.5, 0.5, 0.5], ["Sn", "1d", 0, 0, 0.5], ["Sn", "2g", 0, 0.5, 0.8689]], "relaxed_in": "r²SCAN", "starting_structure": "a calculated one from the Alexandria database"}, "values": {"sites": {"Sn1": {"isomer_shift_mm_per_s": 1.63, "quadrupole_splitting_mm_per_s": 0.45, "Vzz_1e21_V_per_m2": -5.42, "asymmetry": 0, "Vzz_axis": "along c"}, "Sn2": {"isomer_shift_mm_per_s": 1.65, "quadrupole_splitting_mm_per_s": 0.54, "Vzz_1e21_V_per_m2": -6.48, "asymmetry": 0, "Vzz_axis": "along c"}, "Sn3": {"isomer_shift_mm_per_s": 1.66, "quadrupole_splitting_mm_per_s": -0.8, "Vzz_1e21_V_per_m2": 9.26, "asymmetry": 0.48, "Vzz_axis": "at right angles to c"}}, "mean_isomer_shift_mm_per_s": 1.65}, "ground_state": {"method": "r²SCAN", "program": "dft", "energy_above_hull_meV_per_atom": 67, "magnetic_order": "none"}, "notes_on_the_results": {"notes": ["By Löwdin's projections, Sn1's valence shell holds 1.33 s and 2.64 p electrons, of which the p orbital along the axis of Vzz holds 0.97 electrons, and the two across it 0.84 each on average; Sn2's valence shell holds 1.34 s and 2.63 p electrons, of which the p orbital along the axis of Vzz holds 0.97 electrons, and the two across it 0.83 each on average; Sn3's valence shell holds 1.38 s and 2.85 p electrons, of which the p orbital along the axis of Vzz holds 0.96 electrons, and the two across it 0.94 each on average. These counts move charge from anions to cations, so they compare only between sites with like neighbours, and to about 0.03 electron. So small an imbalance says little about the gradient. In a few test crystals an s electron was worth about +3.6 mm/s of shift, and a p electron −0.4."]}, "run_times": {"this_property": ["r²SCAN single point with electric field gradients (10 atoms, 1,690 k-points): 22 s on 16 vCPUs (AMD EPYC).", "r²SCAN single point with electric field gradients (10 atoms, 784 k-points): 44 s on 4 vCPUs (AMD EPYC).", "r²SCAN single point (10 atoms, 384 k-points): 32 s on 4 vCPUs (AMD EPYC).", "Together these used 11 vCPU-minutes."]}}